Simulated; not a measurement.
{"formula": "KLiCeBr6", "space_group": "P-31c", "property": "relaxed structure and formation energy", "method": {"name": "r²SCAN+rVV10", "program": "dft", "known_error": "On compounds with a large volume per atom in our tests, it missed measured formation enthalpies by 0.06 eV per atom and volumes by 1.7% on average. Its competing phases and elements may have used any of our builds. Put on one zero, their energies agreed within 0.13 meV per atom in nine of ten, but about one magnetic run in fifty ended in another state."}, "notes": ["A learned potential took the relaxation's first steps, and DFT finished it. No distortion of lower symmetry was looked for, except any that an order of spins or orbitals brings, so the crystal may be unstable against one.", "The hull is built from a list of measured and predicted phases of these elements, in the same method. Most of those were relaxed by a learned potential and then loosely by DFT, which in a few left the potential's cell as it was.", "The formation energy is relative to bcc K, bcc Li, fcc Ce and solid Br₂.", "Our list of phases has no other structure of this formula, so none was compared.", "r²SCAN leaves the 4f electron of trivalent Ce at the Fermi level, which can make an insulator a metal. A partly filled 4f shell has several states in r²SCAN, and a calculation can end in one that is up to 0.1 eV per atom above the lowest.", "The gap of a halide in r²SCAN+rVV10 is typically 25 to 35% too narrow, by our tests."], "caution": "Some of these results are doubtful; see the notes after them.", "structure": {"cell": {"a": 7.103, "c": 13.866}, "sites": [["K", "2b", 0, 0, 0], ["Li", "2c", "1/3", "2/3", 0.25], ["Ce", "2d", "2/3", "1/3", 0.25], ["Br", "12i", 0.0052, 0.3709, 0.1349]], "relaxed_in": "r²SCAN+rVV10", "before_relaxation": {"source": "a calculated one from the Alexandria database", "space_group": "P-31c", "cell": {"a": 7.211, "c": 14.672}, "sites": [["K", "2b", 0, 0, 0], ["Li", "2c", "1/3", "2/3", 0.25], ["Ce", "2d", "2/3", "1/3", 0.25], ["Br", "12i", 0.0017, 0.3678, 0.1407]]}}, "values": {"formation_energy_eV_per_atom": -1.804, "energy_above_hull_meV_per_atom": 21, "cohesive_energy_eV_per_atom": 3.56, "band_gap_eV": 1.51, "gap_is_direct": true, "least_direct_gap_eV": 1.51, "density_g_per_cm3": 3.65, "volume_Å3_per_atom": 33.66, "magnetic_order": "none", "dimensions_of_bonding": 3, "is_polar": false, "nearest_neighbours_Å": {"Li–Br": 2.74, "Ce–Br": 2.79, "K–Br": 3.22}, "neighbours": {"K": "6 Br at 3.22 Å [KBr₆ octahedron]", "Li": "6 Br at 2.74 Å [LiBr₆ octahedron, angles 85 to 97°]", "Ce": "6 Br at 2.79 Å [CeBr₆ octahedron, angles 83 to 97°]", "Br": "1 Li at 2.74 Å, 1 Ce at 2.79 Å and 1 K at 3.22 Å"}, "lowest_mixture_of_other_formulas": [{"formula": "K2CeBr6", "space_group": "P2_1/c", "share_of_atoms": 0.5, "formation_energy_eV_per_atom": -1.9, "structure_is_from": "Alexandria"}, {"formula": "Li2CeBr6", "space_group": "P-31c", "share_of_atoms": 0.5, "formation_energy_eV_per_atom": -1.749, "structure_is_by_analogy": true}], "energy_above_that_mixture_meV_per_atom": 21}, "notes_on_the_results": {"notes": ["Through its 6 Br, Li shares edges with 3 Ce. Through its 6 Br, Ce shares edges with 3 Li. That count leaves out K.", "No moments survive from a start with parallel spins.", "The band gap is direct, at a point near k = (0.16, 0.16, 0.5). The conduction bands are as low at Γ, to within 0.01 eV. Here k is in the reciprocal axes of the conventional cell.", "Its Ce comes out tetravalent, with no moment, which is doubtful in a compound without N, O, F or Cl: in our tests Ce was trivalent in all 30 such compounds that had a gap and a measured structure, though most of their formulas ask for that. So the real crystal, if it exists, may have moments on Ce, and then a narrower gap or none, whatever the method's usual error."]}, "run_times": {"relaxation_and_ground_state": ["The learned potential PET-MAD, first guess at the structure, which DFT may not use (18 atoms): 11 s on 4 vCPUs (AMD EPYC).", "r²SCAN+rVV10 single point, 2 runs (18 atoms): 6 s (75 k-points) and 8 s (32 k-points, spin-polarised) on 16 vCPUs (AMD EPYC).", "r²SCAN+rVV10 relaxation (18 atoms, 32 k-points, 6 steps): 14 s on 16 vCPUs (AMD EPYC).", "r²SCAN+rVV10 single point with band energies, 3 runs (18 atoms, 32 k-points): from 5 s (bands at 28 k-points) to 6 s (bands at 24 k-points) on 16 vCPUs (AMD EPYC), summing to 17 s.", "Together these used 13 vCPU-minutes."]}}